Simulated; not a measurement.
{"formula": "Fe2Te3S", "space_group": "Pm", "property": "magnetic moments under pressure", "method": {"name": "r²SCAN, from cells of slightly less and more volume with the shape and atoms relaxed, at 0 K", "program": "dft", "known_error": "In our tests of r²SCAN on three strongly magnetic metals, the net moment's fall with pressure was within 12% of the measured one in two of them, but three times too small in YFe₂, and in 29 crystals whose d ln m/d ln V was 1 or more, another meta-GGA found no magnetic order in half, and typically differed by a factor of two in the rest."}, "notes": ["The values leave out spin–orbit coupling.", "The remaining notes are on the crystal's structure and ground state.", "Without a U, r²SCAN can turn an insulating sulfide or selenide with moments into a metal, as r²SCAN did GaV₄S₈ in our tests, though most such metals had no gap in HSE06 either.", "r²SCAN can give a metal moments that are too large, or that the real one lacks, and can choose the wrong order."], "caution": "Some of these results are doubtful; see the notes after them.", "structure": {"cell": {"a": 5.7, "b": 3.73, "c": 6.707, "beta": 100.08}, "sites": [["Fe", "1a", 0, 0, 0], ["Fe", "1b", 0.4491, 0.5, 0.4524], ["Te", "1a", 0.1831, 0, 0.6201], ["Te", "1a", 0.7548, 0, 0.3373], ["Te", "1b", 0.6866, 0.5, 0.8362], ["S", "1b", 0.2236, 0.5, 0.1362]], "relaxed_in": "r²SCAN", "starting_structure": "a calculated one from the Open Quantum Materials Database"}, "values": {"log_moment_slope_with_log_volume": 0.56, "hydrostatic_bulk_modulus_GPa": 40.0}, "ground_state": {"method": "r²SCAN", "program": "dft", "energy_above_hull_meV_per_atom": 127, "magnetic_order": "ferrimagnetic"}, "notes_on_the_results": {"notes": ["With 2% less and more volume (steps of 0.02 in ln V), and the shape and atoms relaxed, in the same magnetic order, the pressure changes by +0.81 and −0.79 GPa, which is a bulk modulus of 40.0 GPa. Each 1% of volume changes a by 0.29%, b by 0.26% and c by 0.53%, and the angles too.", "The integral of the spin density's size, which is 1.22 μB per atom, changes by −1.23% when squeezed and by +1.00% when stretched, so d ln m/d ln V is 0.56. The net moment changes by +0.064 and −0.018 μB per formula unit.", "Its elastic constants give a hydrostatic bulk modulus of 37.7 GPa instead, so the modulus and any slopes are rough."]}, "run_times": {"this_property": ["r²SCAN relaxation in a fixed cell, 9 runs (6 atoms, 648 k-points, spin-polarised): from 47 s (4 steps) to 3.2 min (5 steps) on 16 vCPUs, summing to 13 min."]}}